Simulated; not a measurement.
{"formula": "ZnBe3Se4", "space_group": "P-43m", "property": "point defect", "of": {"defect": "N on Se's site"}, "method": {"name": "HSE06 supercell at one k-point, with the atoms held where r²SCAN left them after a search in PBEsol, and corrected for its size", "program": "VASP 6.6.1, with our DFT code for the band gap and the permittivities, and pydefect 0.10.1 for the correction", "known_error": "Only two deep acceptors' levels were checked, which were 0.06 and 0.13 eV deeper than measured."}, "notes": ["Charges from +1 to −1 were calculated, in a supercell of 64 atoms whose images lie 10.6 Å apart. There, at one mean-value k-point, away from Γ, VASP relaxed nine defect structures with PBEsol, and then, with r²SCAN, the best at each charge that the defect held. A relaxation stops, often at its first step in the second functional, once it is predicted to gain under 4 meV more in the first or 8 meV in the second, and that gain is counted. One that runs out of steps may have up to 50 meV left. The size correction (after Kumagai and Oba) uses a static permittivity of 8.1.", "Only the nearest neighbours are listed, so longer bonds may be left out.", "The remaining notes are on the crystal's structure and ground state.", "The gap in r²SCAN is typically 20 to 30% too narrow, by our tests."], "caution": "Some of these results are doubtful; see the notes after them.", "structure": {"cell": {"a": 5.293}, "sites": [["Zn", "1a", 0, 0, 0], ["Be", "3c", 0, 0.5, 0.5], ["Se", "4e", 0.2618, 0.2618, 0.2618]], "relaxed_in": "r²SCAN", "starting_structure": "a calculated one, made by putting other elements into a structure from the Materials Project or the Crystallography Open Database and relaxing it with the learned potential PET-OMat"}, "values": {"host_band_gap_eV": 3.56, "stable_charges": [0, -1], "transition_levels": [{"charges": "0/-1", "above_valence_band_eV": 0.19, "below_conduction_band_eV": 3.37, "kind": "shallow acceptor"}]}, "ground_state": {"method": "r²SCAN", "program": "our DFT code", "energy_above_hull_meV_per_atom": 25, "magnetic_order": "none"}, "notes_on_the_results": {"notes": ["VASP then ran HSE06 on two of the defect's structures and on the perfect cell, with the atoms held. Those are the states that were stable in r²SCAN or might become so, and the hybrid hasn't tested any other charge. The valence-band top is the perfect cell's highest level, moved by r²SCAN's step from its k-point to the true top, and the gap of 3.6 eV is HSE06's by our DFT code.", "As the Fermi level rises through the gap, the defect's charge goes from 0 to −1. (0/−1) is shallow: no deeper state of its hole was found, and a hydrogen-like model with a calculated band mass of 0.92 free-electron masses binds it by roughly 0.19 eV. No positive state was found to be stable in the gap.", "Counting from the valence-band top, the study from r²SCAN's energies, in the same gap, has (0/−1) shallow, about 0.19 eV from the valence-band top by a hydrogen-like model.", "At a charge of −1, it has 3 Be at 1.69 Å and 1 Zn at 2.01 Å, where Se had 3 Be at 2.26 Å and 1 Zn at 2.40 Å.", "In HSE06 some of the charge is in a band at a charge of 0, so that state is left out.", "These further numbers aren't settled. A state at a charge of 0 isn't counted, since some of the charge is in a band. If it is counted, then by HSE06's own states, at 0 and −1, (0/−1) lies 0.26 eV above the valence-band top. The energy of so spread a hole depends on the cell. At its one k-point, the perfect crystal's highest filled level lies 0.15 eV below the valence-band top, and the hole gains up to 0.11 eV by exchange with itself.", "A shallow level's depth isn't the hybrid's own, since the model takes its mass and permittivity from the study in r²SCAN. HSE06 often makes so wide a gap too narrow, by a few tenths of an eV or, in the widest, by over 2 eV, so levels may lie further from one edge or both than is given, and one just inside the true gap may be missed."]}, "run_times": {"this_property": ["Our DFT code, r²SCAN single point (8 atoms, 54 k-points): 6 s on 4 vCPUs (AMD EPYC).", "Our DFT code, HSE06 single point (8 atoms, 32 k-points): 10 s on 16 vCPUs (AMD EPYC).", "Our DFT code, r²SCAN single point with band energies (8 atoms, 128 k-points, bands at 4 k-points): 9 s on 4 vCPUs (AMD EPYC).", "Our DFT code, r²SCAN DFPT Γ-point phonons, permittivity and Born charges with their ground state (8 atoms, 54 k-points, further k-points of its own for the field's response): 44 s on 4 vCPUs (AMD EPYC).", "pydefect, finite-size charge corrections, 9 runs: 2 to 3 s each on 4 vCPUs, summing to 25 s.", "Its runs, timed or not, include those on the perfect crystal, and the semilocal search for the defect's structures."]}}